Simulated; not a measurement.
{"formula": "NdScO3", "space_group": "Pnma", "property": "the elastic constants, and the bulk, shear and Young's moduli", "method": {"name": "small strains, starting from the crystal as relaxed in PBE+D3", "program": "our DFT code", "run_in": "PBE+D3", "as_run": ["Our DFT code strained the relaxed crystal, in PBE+D3."], "in_general": "The cell is strained slightly along each independent direction, its atoms are relaxed, and the elastic constants are read from the stresses, in the ground state's own method and magnetic order. The moduli are Hill's means for a dense polycrystal at 0 K. They say how a perfect crystal gives at first, and nothing of when it yields or breaks. Our DFT code, VASP or ABINIT gives the forces and stresses, and our own scripts fit the constants to them. Outside our DFT code they also relax the atoms, and they correct VASP's stress for its cutoff.", "caveats": ["Our PAW files hold the 4f electrons of Nd in the core, as those of a trivalent ion, so its 4f moments and levels are left out unless a method treats that shell by name."]}, "notes": ["Our DFT code strained the relaxed crystal, in PBE+D3."], "structure": {"cell": {"a": 5.799, "b": 8.017, "c": 5.572}, "sites": [["Nd", "4c", 0.0566, 0.25, 0.4843], ["Sc", "4a", 0, 0, 0], ["O", "4c", 0.4598, 0.25, 0.6094], ["O", "8d", 0.1998, 0.5576, 0.6985]], "relaxed_in": "PBE+D3", "starting_structure": "a measured one from the Crystallography Open Database"}, "values": {"bulk_modulus_in_GPa": 166, "shear_modulus_in_GPa": 84, "Young's_modulus_in_GPa": 215}, "notes_on_the_results": {"notes": ["Elastic constants in GPa (atoms relaxed under strains of about 1%, x along a and y in the plane of a and b): C₁₁ = 277, C₁₂ = 111, C₁₃ = 125, C₂₂ = 252, C₂₃ = 109, C₃₃ = 279, C₄₄ = 85.4, C₅₅ = 81.1, C₆₆ = 101.", "A polycrystal, by Hill's mean: bulk modulus 166 GPa, shear modulus 83.9 GPa, Young's modulus 215 GPa, Poisson's ratio 0.28."]}, "run_times": {"this_calculation": ["Our DFT code, PBE+D3 relaxation in a fixed cell for the elastic constants, 6 runs (20 atoms, 72 k-points): from 10 s (5 steps) to 23 s (4 steps) on 16 vCPUs (AMD EPYC), summing to 1.8 min.", "Our DFT code, PBE+D3 relaxation in a fixed cell for the elastic constants (20 atoms, 72 k-points, 3 steps): 15 s on 4 vCPUs (AMD EPYC).", "Together these used 30 vCPU-minutes."]}}